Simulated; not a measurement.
{"property": "capture of carriers at a defect's level", "host": "4H-SiC", "formula": "SiC", "space_group": "P6_3mc", "defect": "Sc on a site of Si next to Sc on a site of Si", "symbol": "Sc_Si–Sc_Si", "level": "(0/-1)", "lies_on": "the quasi-cubic site of Si and the quasi-cubic site of Si", "series": ["Capture at the levels of Sc_Si–Sc_Si in 4H-SiC", "Capture at the (0/-1) level of Sc_Si in 4H-SiC, alone and with a neighbouring defect"], "method": "Every value is calculated by DFT, and not measured, in our plane-wave PAW DFT code. Each is under its method's name: the screened hybrid HSE06; DD-r²SCAN, which is r²SCAN with a share of 1/ε∞ = 0.151 of unscreened exact exchange; the middle-range hybrid HISS; or plain r²SCAN, whose gap is too narrow. The cell has 160 sites, on r²SCAN's lattice, with a shifted 2×2×2 k-mesh and smooth cutoffs centred on 390 eV (HSE06, DD-r²SCAN, HISS and r²SCAN). Each charge's start came from a search of many sites, shapes and spins in r²SCAN and HSE06, on an earlier build. HSE06 relaxed those starts. To find two states that a downhill path joins, one charge's structure is then given the other charge and relaxed. Each method relaxed both states at those spins, and followed each along the line through the minima, with closed shells kept unpolarised. Lower electronic states were searched for at both minima's structures, and not at the other points. The points take a looser SCF tolerance than the default, which moved a test's energy by under 0.2 meV. Where the carrier leaves its orbital on the defect, the difference of the two curves is extended as a straight line. Levels have Kumagai and Oba's correction (Phys. Rev. B 89, 195205), and count from that method's own band edges. The ions beyond the cell are added, as a second vibration that a point charge displaces, to the relaxation energies, Huang–Rhys factors, light, barriers and cross-sections. Cross-sections follow Alkauskas, Yan and Van de Walle (Phys. Rev. B 90, 075202), on each method's anharmonic curves. All take HSE06's electron–phonon coupling with the bands within 26 meV of the edge, uncorrected for the cell's charge, and a point charge's Sommerfeld factor at HSE06's harmonic mean mass. That analysis is by our own code. There is no spin–orbit coupling, dispersion term, vibrational entropy or narrowing of the gap by vibrations.", "lab_check": {"result": "This kind missed most of the marks that were set before it was compared with measurements. Only its levels passed. The figures are HSE06's, mostly for Si, Ge and GaN, and no gate oxide or silicon nitride was checked.", "levels": "Passed in HSE06 and DD-r²SCAN, and missed in the other two. 55 of 57 were found, and missed by 0.13 eV on average (10% of the gap), and by up to 0.67. DD-r²SCAN's missed by 0.13, HISS's by 0.18 and r²SCAN's by 0.28. Differences within a host missed by 0.14 eV, which is 90% of their mean size, though those over 0.2 eV had the right sign in 93% of pairs. The only three in oxides (Ga₂O₃ and ZnO) were all about 0.4 eV too shallow (34 to 71% of their depth). HSE06's gaps of GaN and AlN are 8% too narrow, and the other hybrids' 5 to 16% too wide. Oxides' gaps may be further off.", "relaxation_energies": "Missed. 20 were too large by 0.17 eV on average (53% of the measured mean), as an offset and not a factor, and the other hybrids' were larger still. In GaN about 0.07 eV of that comes from how the measured ones are defined. Changes within a host were good to 28%, and those over 0.1 eV had the right sign in 96% of pairs. Ten phonon energies were 37% too low, largely as they leave out the ions beyond the cell.", "light": "Missed. All 16 energies were too low, by 0.45 eV on average (17%; DD-r²SCAN's missed by 12% and HISS's by 11%) and by up to 1.3 in ZnO, though changes over 0.2 eV within a host all had the right sign. Ten widths in GaN were within 11% on average, but their order was unreliable.", "cross_sections": "Missed badly. 30 of 44 got a value. The 16 that release under three times their relaxation energy were off by a median factor of 10, and by up to 10⁵. The other 14 were off by a median factor of about 6,000, and by up to 10¹⁰ or more, nearly all too low, as were all 7 at attractive centres.", "barriers": "Missed. The cross-sections' own had a value for only 11, which missed by 0.02 eV on average, or as much as their size. Of the 16 classical barriers on the curves, 8 were under 0.1 eV, and the rest were 0.12 to 2.3 eV. So a high barrier or a small cross-section here doesn't show that the real capture is slow."}, "known_error": "A random sample, of 69 levels of 25 defects, was repeated in HSE06 in a cell about twice as large, at one k-point. In gaps over 2 eV the levels moved by 0.3% of the gap on average, the relaxation energies by 1.5% of their mean and the barriers by 5% of theirs. In narrower gaps those were 1.3%, 7% and 27%, the last mostly in a few cases. Cross-sections typically moved under twofold, but at worst by over 10⁵ (in Ge). By the later, fuller set of those repeats, about one in nine distances between the minima, and one in seven Huang–Rhys factors, moved by 10% or more. Searching 26 crossings in all coordinates changed their barriers by about 20% of their mean, and lowered 5 by over 0.1 eV. In a small cell, VASP's HSE06 repeated 172 sums of the two relaxation energies to 0.3% of their mean in the wider gaps, and to 0.5% in the narrower. In one more it ended in another electronic state, and was 55% higher. A barrier that rests on an extended curve is rough. Searching 61 defects again, with three times the random moves, found a lower state at 7 of their 183 stable charges (4%).", "definitions": "Q is the mass-weighted distance along the straight line from the higher charge's minimum (x = 0) to the lower's (x = 1). A charge's relaxation energy is its energy at the other's structure above its own minimum. Its phonon energy is from the cell's curvature along Q about that minimum, and its Huang–Rhys factor counts the phonons in its relaxation. A barrier on the curves is the least classical energy at which the two states meet, with the carrier at its band's edge. Tunnelling or a crossing off the line can make a real activation energy far lower, and a repulsive centre's field adds to it. Marcus's is (released − λ)²/4λ, for the mean relaxation energy λ, where the two are within twofold. A capture is inverted if it releases more than the final charge's relaxation energy. Light's energies are vertical ones, between the level and that band's edge. They're given where they lie in the gap and both charges keep the carrier on the defect, and don't show that it glows. A width is at half height, for a Gaussian. It takes one vibration along the line for all those in the cell, and so is narrower than they would give wherever soft and stiff ones both take part. A cross-section is for direct capture by many phonons alone, into one final structure, and is the coefficient over √(3kT/m), with the density-of-states mass. It leaves out capture through excited or hydrogen-like states, other vibrations, Auger capture and light, so a real one can be far larger. The carrier is taken to be in its band, though many oxides trap holes by themselves. A host's atom between the sites, with an empty site beside it, has sometimes just swung aside by about 1 Å, with its bonds whole. A small v is a vacancy.", "notes_with_values_in_HSE06_unless_they_name_another_method": ["Some of these results are doubtful; see the notes after them."], "band_gap_eV": {"HSE06": 3.14, "DD-r²SCAN": 3.5, "HISS": 3.68, "r²SCAN": 2.61}, "level_above_valence_band_eV": {"HSE06": 0.51, "DD-r²SCAN": 0.69, "HISS": 0.77, "r²SCAN": 0.23}, "distance_between_the_minima_u½Å": {"HSE06": 1.09, "DD-r²SCAN": 1.1, "HISS": 1.1, "r²SCAN": 0.97}, "longest_move_of_an_atom_Å": {"HSE06": 0.14, "DD-r²SCAN": 0.14, "HISS": 0.13, "r²SCAN": 0.11}, "part_of_each_relaxation_energy_from_ions_beyond_the_cell_eV": 0.09, "states": [{"charge": 0, "net_spin_μB": 0, "structure_in_HSE06": "One Sc lies on a 4-fold site of Si, with 4 C at 2.05 to 2.17 Å. One Sc lies on a 4-fold site of Si, with 4 C at 2.05 to 2.15 Å. Those two atoms are 3.20 Å apart.", "relaxation_energy_eV": {"HSE06": 0.34, "DD-r²SCAN": 0.37, "HISS": 0.48, "r²SCAN": 0.16}, "phonon_energy_meV": {"HSE06": 46, "DD-r²SCAN": 48, "HISS": 54, "r²SCAN": 34}, "Huang_Rhys_factor": {"HSE06": 6.2, "DD-r²SCAN": 6.6, "HISS": 8.1, "r²SCAN": 2.8}}, {"charge": -1, "net_spin_μB": 1, "structure_in_HSE06": "One Sc lies on a 4-fold site of Si, with 4 C at 2.06 to 2.14 Å. One Sc lies on a 4-fold site of Si, with 4 C at 2.04 to 2.15 Å. Those two atoms are 3.20 Å apart.", "relaxation_energy_eV": {"HSE06": 0.43, "DD-r²SCAN": 0.46, "HISS": 0.52, "r²SCAN": 0.27}, "phonon_energy_meV": {"HSE06": 50, "DD-r²SCAN": 51, "HISS": 55, "r²SCAN": 42}, "Huang_Rhys_factor": {"HSE06": 7.7, "DD-r²SCAN": 8.0, "HISS": 8.6, "r²SCAN": 5.1}}], "electron_capture": {"reaction": "Sc_Si–Sc_Si(0) + e⁻ → Sc_Si–Sc_Si(-1)", "centre": "neutral", "energy_released_eV": {"HSE06": 2.63, "DD-r²SCAN": 2.81, "HISS": 2.91, "r²SCAN": 2.38}, "barrier_rests_on_an_extended_curve_in": "HSE06, DD-r²SCAN, HISS and r²SCAN", "barrier_on_the_curves_eV": {"HSE06": "over 2.5", "DD-r²SCAN": "over 2.5", "HISS": "over 2.5", "r²SCAN": "over 2.5"}, "Marcus's_barrier_eV": {"HSE06": "over 2.5", "DD-r²SCAN": "over 2.5", "HISS": "over 2.5", "r²SCAN": "over 2.5"}, "emitted_light_eV": {"HSE06": 2.19, "DD-r²SCAN": 2.35, "HISS": 2.39, "r²SCAN": 2.11}, "its_width_at_0_K_eV": {"HSE06": 0.39, "DD-r²SCAN": 0.41, "HISS": 0.44, "r²SCAN": 0.32}, "absorbed_light_that_frees_the_carrier_eV": {"HSE06": 2.97, "DD-r²SCAN": 3.18, "HISS": 3.39, "r²SCAN": 2.54}, "doubts_on_the_cross_section": "In HSE06 the capture releases over three times its relaxation energy, where one vibration gives far too little, and other routes usually take over.", "direct_multiphonon_cross_section_at_300_K_cm²": {"HSE06": "under 1e-24", "DD-r²SCAN": "under 1e-24", "HISS": "under 1e-24", "r²SCAN": "under 1e-24"}, "in_HSE06": {"coupling_eV_per_u½Å": 0.016, "coupling_taken_at": "Sc_Si–Sc_Si(-1)", "Sommerfeld_factor_at_300_K": 1.0}}, "hole_capture": {"reaction": "Sc_Si–Sc_Si(-1) + h⁺ → Sc_Si–Sc_Si(0)", "centre": "attractive", "energy_released_eV": {"HSE06": 0.51, "DD-r²SCAN": 0.69, "HISS": 0.77, "r²SCAN": 0.23}, "barrier_rests_on_an_extended_curve_in": "HSE06, DD-r²SCAN and HISS", "barrier_on_the_curves_eV": {"HSE06": 0.04, "HISS": 0.05, "r²SCAN": 0.01}, "Marcus's_barrier_eV": {"HSE06": 0.01, "DD-r²SCAN": 0.05, "HISS": 0.04, "r²SCAN": 0.0}, "emitted_light_eV": {"HSE06": 0.17, "DD-r²SCAN": 0.32, "HISS": 0.29, "r²SCAN": 0.07}, "absorbed_light_that_frees_the_carrier_eV": {"HSE06": 0.95, "DD-r²SCAN": 1.15, "HISS": 1.29, "r²SCAN": 0.5}, "doubts_on_the_cross_section": "A value over 2.6e-14 cm² passes what s-wave scattering allows at 300 K, so it only shows that the capture is very fast.", "direct_multiphonon_cross_section_at_300_K_cm²": {"HSE06": 2e-13, "DD-r²SCAN": 6.3e-14, "HISS": 1.2e-13, "r²SCAN": 3.5e-13}, "its_range_among_the_hybrids_in_decades": 0.5, "in_HSE06": {"coupling_eV_per_u½Å": 0.068, "coupling_taken_at": "Sc_Si–Sc_Si(0)", "Sommerfeld_factor_at_300_K": 13.0, "coefficient_at_300_K_cm³_per_s": 1.8e-06, "cross_section_cm²": {"150 K": 3.6e-13, "450 K": 1.4e-13}, "its_activation_energy_near_300_K_eV": -0.02}}, "agreement_between_methods": {"the_level_lies": {"in the gap's lower half": "HSE06, DD-r²SCAN, HISS and r²SCAN"}, "the_lower_barrier_on_the_curves_is": {"the hole's": "HSE06, DD-r²SCAN, HISS and r²SCAN"}, "the_electron's_capture_is": {"inverted": "HSE06, DD-r²SCAN, HISS and r²SCAN"}, "the_hole's_capture_is": {"inverted": "HSE06, DD-r²SCAN, HISS and r²SCAN"}, "range_of_λ_among_the_hybrids_as_percent_of_its_mean": 26}, "atoms_in_HSE06": {"orbital_that_takes_the_carrier": "By Löwdin's projections at x = 0.5 and one k-point, which can make like atoms differ, it has 44% on C7 (mostly p), 10% on Sc1 (mostly d), 7% on C11 (mostly p) and 5% on C10 (mostly p), and 9% on the half of the atoms that is furthest from the defect.", "bonds_and_near_distances_that_change_most_Å_from_0_to_-1": ["C8–Sc1 2.987 → 3.047", "C7–Sc1 2.170 → 2.113", "Si1–C7 1.881 → 1.830", "C7–Si3 1.868 → 1.829", "C7–Si2 1.863 → 1.825", "C9–Si3 1.883 → 1.910"], "columns": "atom | place at x = 0, in Å from the defect's middle | move to x = 1, in Å | moments at x = 0 and 1, in μB | Bader charges likewise", "nearest_atoms": ["Sc1 | 0.84 -1.36 -0.02 | -0.06 -0.04 0.05 | 0.10 0.02 | 1.77 1.79", "Sc2 | -0.84 1.36 0.02 | 0.03 0.00 0.00 | -0.11 0.10 | 1.78 1.77", "C1 | -0.95 -0.58 -0.64 | -0.03 0.02 -0.01 | 0.01 0.01 | -2.55 -2.58", "C2 | 0.77 -3.39 -0.59 | 0.01 -0.04 -0.02 | -0.03 0.08 | -2.71 -2.72", "C3 | 0.96 2.26 -0.60 | 0.02 0.01 -0.01 | -0.01 0.01 | -2.76 -2.77", "C4 | -0.77 1.27 2.15 | 0.00 0.00 0.00 | 0.00 0.00 | -2.76 -2.77", "C5 | -2.63 2.34 -0.64 | 0.02 0.00 0.00 | -0.41 0.37 | -2.38 -2.44", "C6 | 0.77 -1.39 2.13 | 0.00 0.00 0.04 | 0.00 0.00 | -2.76 -2.78", "C7 | 2.64 -0.31 -0.64 | -0.12 -0.06 0.03 | 0.44 0.00 | -2.36 -2.78", "C8 | 0.78 -1.39 -3.01 | 0.00 0.00 -0.01 | 0.02 0.01 | -2.83 -2.85", "Si1 | 2.36 -0.47 -2.49 | -0.01 0.00 0.07 | 0.04 0.00 | 2.85 2.87", "Si2 | 3.93 -1.41 0.13 | -0.05 0.05 -0.04 | 0.03 0.00 | 2.86 2.87", "Si3 | 2.37 1.37 0.12 | 0.02 -0.06 -0.04 | 0.04 0.00 | 2.88 2.89", "C9 | 2.31 1.28 2.00 | 0.00 0.00 -0.01 | 0.00 0.00 | -2.86 -2.86", "C10 | 5.43 -0.50 -0.52 | 0.01 -0.01 0.01 | 0.05 0.00 | -2.81 -2.86", "C11 | 3.92 2.19 -0.52 | 0.00 0.01 0.01 | 0.06 0.00 | -2.81 -2.87"]}, "curves_in_HSE06": {"columns": "x | Q in u½Å | the cell's energy in eV above its own minimum, of Sc_Si–Sc_Si(0) | of Sc_Si–Sc_Si(-1). Brackets mark a point that the curve leaves out, as one charge's electrons are changing their state there or before it, and a dash one that wasn't obtained.", "points": ["-2.84 | -3.10 | 2.587 | (3.161)", "-2.08 | -2.27 | 1.395 | (1.928)", "-1.37 | -1.50 | 0.604 | (1.102)", "-0.69 | -0.76 | 0.152 | (0.619)", "0.00 | 0.00 | 0.000 | 0.345", "0.25 | 0.27 | 0.019 | 0.196", "0.50 | 0.55 | 0.072 | 0.088", "0.75 | 0.82 | 0.153 | 0.022", "1.00 | 1.09 | 0.251 | 0.000", "1.63 | 1.78 | (0.403) | 0.142", "2.30 | 2.51 | – | 0.601", "2.98 | 3.25 | – | 1.399", "3.71 | 4.04 | – | 2.598"]}, "host_crystal": {"primitive_cell_Å": ["3.0779 0.0000 0.0000", "-1.5390 2.6655 0.0000", "0.0000 0.0000 10.0772"], "supercell_matrix": [[0, 4, 0], [2, -1, -1], [-5, -2, 0]], "nearest_image_Å": 12.3, "means_over_directions_in_r²SCAN": {"optical_permittivity": 6.64, "static_permittivity": 10.0, "mean_longitudinal_optical_phonon_meV": 121}, "masses_of_one_band_and_valley_in_HSE06": {"electron": {"density_of_states": 0.35, "harmonic_mean": 0.34}, "hole": {"density_of_states": 1.6, "harmonic_mean": 0.68}}}, "notes_on_the_results": {"notes_with_values_in_HSE06_unless_they_name_another_method": ["In the search for starts Sc_Si–Sc_Si(0) had another spin within 0.1 eV, so its spin is undecided.", "In r²SCAN the search's lowest Sc_Si–Sc_Si(0) had a net spin of 2 μB, but that method's values here are at HSE06's spin.", "Sc_Si–Sc_Si(0) has opposed moments, and may be a broken-symmetry stand-in for its true spin state.", "This Sc_Si–Sc_Si(-1) lies 0.04 eV above the lowest that was found at that charge. The level between the two charges' lowest states is at 0.47 eV from the valence band's edge.", "In HSE06, DD-r²SCAN, HISS and r²SCAN Sc_Si–Sc_Si(-1) changes its electronic state on the way to the conduction band, probably as its remaining hole hops to the carrier's atom. Its curve is extended from before that change.", "In r²SCAN the carrier moves to other atoms on the way to the valence band, and the curves follow it. Its first orbital might give a lower barrier."]}, "run_times": ["HSE06 relaxation and search for lower electronic states in our DFT code, 3 runs (160 atoms): 25 to 32 s each on one H100.", "HSE06 in our DFT code: both charges' relaxations, the points of both curves, and the searches for lower electronic states (160 atoms): 212 s on one H100.", "HSE06 relaxation of the perfect supercell, and band edges in the primitive cell, in our DFT code (160 atoms): 12 s on one H200.", "HSE06 electron–phonon couplings with the band edges in our DFT code (160 atoms): 141 s on one H100.", "DD-r²SCAN in our DFT code: both charges' relaxations, the points of both curves, and the searches for lower electronic states (160 atoms): 234 s on one H100.", "DD-r²SCAN relaxation of the perfect supercell, and band edges in the primitive cell, in our DFT code (160 atoms): 15 s on one H100.", "HISS in our DFT code: both charges' relaxations, the points of both curves, and the searches for lower electronic states (160 atoms): 226 s on one H100.", "HISS relaxation of the perfect supercell, and band edges in the primitive cell, in our DFT code (160 atoms): 33 s on one H200.", "r²SCAN in our DFT code: both charges' relaxations, the points of both curves, and the searches for lower electronic states (160 atoms): 1,265 s on 32 vCPUs (AMD EPYC 9755).", "r²SCAN relaxation of the perfect supercell, and band edges in the primitive cell, in our DFT code (160 atoms): 17 s on 32 vCPUs (AMD EPYC)."]}